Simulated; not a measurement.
{"formula": "UIClF", "space_group": "R3m", "property": "orbital make-up of the electronic states", "method": {"name": "r²SCAN+rVV10, with Löwdin's projections of the states", "program": "our DFT code", "known_error": "In our tests on 61 crystals, our DFT code and VASP agreed within 0.05 eV on a centre and 1 point on a share nine times in ten, but another choice of orbitals often changes a share by 10 to 60% of itself, and typically moves a centre by 0.1 eV, or by 0.3 for an early metal's d and 0.7 for a metal's p."}, "notes": ["Our DFT code projects the states on free atoms' orbitals, made orthogonal by Löwdin's method, and our own script averages over energy, so counts and shares are approximate.", "A shell's centre is the mean energy of the middle 80% of its filled states, over all its element's atoms, and its marks are the means around their 10% and 90% points. Its count includes its share of the bonds, so a formally empty shell has one too.", "What a shell has below the lowest energy that is counted, as in the 2s bands of N, O and F, is left out, so its count can be short.", "Energies are from the valence-band top, and states are counted down to −12 eV. A shell may have gaps between its marks, so its centre is a mean and needn't be a level. Weight in a distant band can pull a mark far out, and the centre too.", "In reality the 5f states of U are much changed by spin–orbit coupling and by correlation, which are left out, so their figures are only a rough guide.", "The shares of the highest filled and the lowest empty state are means over any states that are degenerate with them. Those within 0.3 eV can differ, since a flatter band nearby can outweigh that state.", "The rest of the states lies in shells that aren't named, such as most elements' outer s, or in no orbital, as between the atoms. Most metals' empty p shells aren't projected on, so their neighbours' counts and shares take in part of that weight.", "The d shell of U is wide enough to take in part of the neighbours' states, so its weight in the filled states can be too high.", "These states are calculated without spin–orbit coupling, which would split I 5p.", "The remaining notes are on the crystal's structure and ground state.", "A partly filled 5f shell has several states in r²SCAN, and a calculation can end in one that is up to 0.1 eV per atom above the lowest, with another gap and another ranking of the magnetic orders.", "The ground state's moments on uranium are the spins alone, without the orbital moments that spin–orbit coupling brings. The real moments on uranium, and their order, may be quite different, or they may vanish.", "r²SCAN puts the filled 5f levels of uranium too high and the empty ones too low, so the real gap may be much wider than r²SCAN's, as it was by 1.5 to 2 eV in our tests of three dioxides.", "With spin–orbit coupling a gap in r²SCAN+rVV10 is usually too narrow, so it needn't be nearer the real one than the gap without.", "r²SCAN+rVV10 can choose the wrong magnetic order, or give one to a crystal that really has none."], "structure": {"cell": {"a": 4.2, "c": 21.166}, "sites": [["U", "3a", 0, 0, 0], ["I", "3a", 0, 0, 0.4387], ["Cl", "3a", 0, 0, 0.2532], ["F", "3a", 0, 0, 0.6652]], "relaxed_in": "r²SCAN+rVV10", "starting_structure": "a calculated one from the Alexandria database"}, "values": {"filled_shells": {"U 6d": {"electrons_per_atom": 1.2, "centre_eV": -5.28, "lower_mark_eV": -7.9, "upper_mark_eV": -2.7}, "U 5f": {"electrons_per_atom": 3.2, "centre_eV": -0.12, "lower_mark_eV": -2.3, "upper_mark_eV": 0.0}, "I 5p": {"electrons_per_atom": 5.2, "centre_eV": -3.23, "lower_mark_eV": -4.3, "upper_mark_eV": -2.5}, "Cl 3p": {"electrons_per_atom": 5.4, "centre_eV": -4.83, "lower_mark_eV": -5.4, "upper_mark_eV": -4.1}, "F 2p": {"electrons_per_atom": 5.4, "centre_eV": -7.43, "lower_mark_eV": -8.0, "upper_mark_eV": -5.9}}, "shares_within_0.3_eV_of_the_valence_band_top_percent": {"U 5f": 95, "U 6d": 1, "I 5p": 1, "Cl 3p": 1, "F 2p": 1}, "shares_within_0.3_eV_of_the_conduction_band_bottom_percent": {"U 5f": 89, "U 6d": 7, "I 5p": 1, "Cl 3p": 1, "F 2p": 1, "the rest": 1}, "shares_of_the_highest_filled_state_percent": {"U 5f": 94, "I 5p": 2, "Cl 3p": 2, "U 6d": 1, "F 2p": 1}, "shares_of_the_lowest_empty_state_percent": {"U 5f": 43, "U 6d": 40, "Cl 3p": 4, "I 5p": 1, "the rest": 12}}, "ground_state": {"method": "r²SCAN+rVV10", "program": "our DFT code", "energy_above_hull_meV_per_atom": 10, "magnetic_order": "antiferromagnetic"}, "run_times": {"this_property": ["Our DFT code, r²SCAN+rVV10 single point with density of states (16 atoms, 48 k-points, 448-point k-mesh for the density of states, spin-polarised): 4.3 min on 16 vCPUs (Intel Xeon)."]}}